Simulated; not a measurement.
{"formula": "La7Ni5In6Ge3", "space_group": "P-6", "property": "relaxed structure and formation energy", "method": {"name": "r²SCAN", "program": "dft", "known_error": "On alloys and other crystals with few anions or none in our tests, it missed measured formation enthalpies by 0.05 eV per atom and volumes by 1.5% on average. Its competing phases and elements may have used any of our builds. Put on one zero, their energies agreed within 0.13 meV per atom in nine of ten, but about one magnetic run in fifty ended in another state."}, "notes": ["A learned potential took the relaxation's first steps, and DFT finished it. No distortion of lower symmetry was looked for, except any that an order of spins or orbitals brings, so the crystal may be unstable against one.", "The hull is built from a list of measured and predicted phases of these elements, in the same method. Most of those were relaxed by a learned potential and then loosely by DFT, which in a few left the potential's cell as it was.", "In our tests the cohesive energies of 22 transition metals missed by 0.4 eV per atom on average, and a compound carries its elements' errors in proportion.", "The states at the Fermi level are averaged over about 0.1 eV.", "A label such as La1 counts that element's sites, in the structure's order.", "Our list of phases has no other structure of this formula, so none was compared."], "values": {"formation_energy_eV_per_atom": -0.68, "energy_above_hull_meV_per_atom": 0, "cohesive_energy_eV_per_atom": 4.34, "band_gap_eV": 0.0, "states_at_fermi_level_per_eV_per_atom": 0.53, "unenhanced_sommerfeld_coefficient_mJ_per_K2_per_mol_of_atoms": 1.25, "density_g_per_cm3": 7.4, "volume_Å3_per_atom": 23.21, "magnetic_order": "none", "dimensions_of_bonding": 3, "is_polar": false, "nearest_neighbours_Å": {"Ni–Ge": 2.42, "Ni–In": 2.72, "La–Ni": 3.0, "La–Ge": 3.14}, "neighbours": {"La1": "6 Ge at 3.17 Å, 6 Ni at 3.30 Å and 6 La (3 at 3.96 and 3 at 4.02 Å)", "La2": "3 Ni (2 at 3.10 and 1 at 3.15 Å), 2 Ge at 3.14 Å, 6 In (2 at 3.38, 2 at 3.44 and 2 at 3.51 Å) and 4 La at 3.89 to 4.09 Å", "La3": "3 Ni (2 at 3.00 and 1 at 3.11 Å), 2 Ge at 3.17 Å, 6 In (2 at 3.37, 2 at 3.48 and 2 at 3.53 Å) and 3 La (1 at 3.89, 1 at 3.94 and 1 at 3.96 Å)", "Ni1 and Ni2": "6 In at 2.78 to 2.79 Å and 3 La at 3.11 to 3.15 Å", "Ni3": "2 Ge at 2.42 and 2.43 Å (113° apart), 1 In at 2.72 Å and 6 La (2 at 3.00, 2 at 3.10 and 2 at 3.30 Å)", "In1": "2 Ni at 2.78 Å, 1 Ge at 2.95 Å, 2 In at 3.08 Å and 6 La (2 at 3.44, 2 at 3.48 and 2 at 3.51 Å)", "In2": "3 Ni (1 at 2.72 and 2 at 2.79 Å), 2 In at 3.09 Å and 6 La (2 at 3.37, 2 at 3.38 and 2 at 3.53 Å)", "Ge": "2 Ni at 2.42 and 2.43 Å (127° apart), 1 In at 2.95 Å and 6 La (2 at 3.14 and 4 at 3.17 Å)"}, "lowest_mixture_of_other_formulas": [{"formula": "LaNiGe", "space_group": "I4_1md", "share_of_atoms": 0.429, "formation_energy_eV_per_atom": -0.765, "structure_is_by_analogy": true}, {"formula": "LaIn2", "space_group": "Imma", "share_of_atoms": 0.286, "formation_energy_eV_per_atom": -0.67, "structure_is_from": "the Materials Project"}, {"formula": "LaNiIn", "space_group": "C2/m", "share_of_atoms": 0.286, "formation_energy_eV_per_atom": -0.543, "structure_is_from": "OQMD"}], "energy_above_that_mixture_meV_per_atom": -5}, "structure": {"cell": {"a": 11.461, "c": 4.285}, "sites": [["La", "1a", 0, 0, 0], ["La", "3j", 0.0717, 0.3809, 0], ["La", "3j", 0.379, 0.2968, 0], ["Ni", "1c", "1/3", "2/3", 0], ["Ni", "1e", "2/3", "1/3", 0], ["Ni", "3k", 0.2486, 0.0867, 0.5], ["In", "3k", 0.1699, 0.6488, 0.5], ["In", "3k", 0.5168, 0.1726, 0.5], ["Ge", "3k", 0.0813, 0.8498, 0.5]], "relaxed_in": "r²SCAN", "before_relaxation": {"source": "a guess, made by putting other elements into another crystal's structure, and relaxing or resizing it with learned potentials", "space_group": "P-6", "cell": {"a": 11.565, "c": 4.238}, "sites": [["La", "1a", 0, 0, 0], ["La", "3j", 0.0721, 0.3797, 0], ["La", "3j", 0.3787, 0.2964, 0], ["Ni", "1c", "1/3", "2/3", 0], ["Ni", "1e", "2/3", "1/3", 0], ["Ni", "3k", 0.249, 0.0861, 0.5], ["In", "3k", 0.1699, 0.6487, 0.5], ["In", "3k", 0.5174, 0.1735, 0.5], ["Ge", "3k", 0.0802, 0.8494, 0.5]]}}, "notes_on_the_results": {"notes": ["The formation energy is relative to double hcp La, ferromagnetic fcc Ni, tetragonal In and diamond Ge.", "The relaxed crystal is itself among the listed phases, one built by analogy with a form of Pr₇Ni₅In₆Ge₃.", "No lower state came from starting with parallel spins."]}, "run_times": {"relaxation_and_ground_state": ["The learned potential PET-OMat, first guess at the structure, which DFT may not use (21 atoms): 13 s on 4 vCPUs (AMD EPYC).", "r²SCAN single point, 2 runs (21 atoms): 55 s (72 k-points, light settings) and 2.3 min (24 k-points, spin-polarised) on 4 vCPUs (Intel Xeon).", "r²SCAN single point, 3 runs (21 atoms): from 13 s (72 k-points, spin-polarised, light settings) to 32 s (300 k-points) on 16 vCPUs, summing to 59 s.", "r²SCAN relaxation (21 atoms, 144 k-points, 6 steps): 69 s on 16 vCPUs (Intel Xeon).", "r²SCAN single point with band energies (21 atoms, 144 k-points, bands at 78 k-points): 91 s on 16 vCPUs (Intel Xeon).", "Together these used 72 vCPU-minutes."]}}